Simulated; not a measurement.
{"formula": "Rb2LiNpS4", "space_group": "P2/m", "property": "effective masses", "method": {"name": "r²SCAN+rVV10 without spin–orbit coupling or phonons, as the bare bands' conductivity masses, averaged over each edge's carriers at 300 K", "program": "The DFT code and BoltzTraP2 26.3.1"}, "notes": ["A carrier's mass is the harmonic mean over directions.", "The distance to the next band is the least at one k-point, among the states within 0.1 eV of the edge.", "The moments are held in their order, which a real crystal may have lost at 300 K. Another order, even of nearly the same energy, can halve or double a heavy mass.", "Values are capped at 50 mₑ. A heavier mass is only rough, and the interpolation's noise can make it far too light.", "In reality an actinide's 5f bands are much changed by spin–orbit coupling and by correlation, which are left out, so the figures for any edge that is made of them are only a rough guide.", "The remaining notes are on the crystal's structure and ground state.", "A partly filled 5f shell has several states in r²SCAN, and a calculation can end in one that is up to 0.1 eV per atom above the lowest, with another gap and another ranking of the magnetic orders.", "The ground state's moments on neptunium are the spins alone, without the orbital moments that spin–orbit coupling brings. The real moments on neptunium, and their order, may be quite different, or they may vanish.", "r²SCAN puts the filled 5f levels of neptunium too high and the empty ones too low, so the real gap may be much wider than r²SCAN's.", "With spin–orbit coupling a gap in r²SCAN+rVV10 is usually too narrow, so it needn't be nearer the real one than the gap without.", "r²SCAN+rVV10 can choose the wrong magnetic order, or give one to a crystal that really has none."], "caution": "Some of these results are doubtful; see the notes after them.", "structure": {"cell": {"a": 6.665, "b": 4.093, "c": 7.873, "beta": 106.92}, "sites": [["Rb", "1a", 0, 0, 0], ["Rb", "1e", 0.5, 0.5, 0], ["Li", "1f", 0, 0.5, 0.5], ["Np", "1g", 0.5, 0, 0.5], ["S", "2m", 0.2539, 0, 0.6873], ["S", "2n", 0.2744, 0.5, 0.311]], "relaxed_in": "r²SCAN+rVV10", "starting_structure": "a calculated one from the Alexandria database"}, "values": {"electron_mass_mₑ": 9.9, "electron_masses_by_direction_mₑ": {"along b": 4.2, "along c": 17, "normal to the bc plane": "over 50"}, "electron_density_of_states_mass_mₑ": 8.1, "effective_density_of_conduction_states_at_300_K_per_cm3": 5.8e+20, "distance_to_the_next_conduction_band_of_its_spin_eV": 0.01, "hole_mass_mₑ": 3.1, "hole_masses_by_direction_mₑ": {"along b": 1.0, "along c": "over 50", "normal to the bc plane": "over 50"}, "hole_density_of_states_mass_mₑ": 5.8, "effective_density_of_valence_states_at_300_K_per_cm3": 3.5e+20, "distance_to_the_next_valence_band_of_its_spin_eV": 0.38}, "ground_state": {"method": "r²SCAN+rVV10", "program": "dft", "energy_above_hull_meV_per_atom": 99, "magnetic_order": "antiferromagnetic"}, "notes_on_the_results": {"notes": ["Electrons: 4.20 mₑ along b, 17.2 along c and 160 normal to the bc plane, with a harmonic mean of 9.92. Their density-of-states mass, with all bands and valleys, is 8.07 mₑ. At the edge's own wavevector, the next band of its spin lies 0.16 eV higher. Among the states within 0.1 eV of the edge, that vertical distance falls to about 0.01 eV.", "Holes: 1.02 mₑ along b, 180 along c and 8300 normal to the bc plane, with a harmonic mean of 3.05. Their density-of-states mass, with all bands and valleys, is 5.79 mₑ. At the edge's own wavevector, the next band of its spin lies 0.57 eV lower. Among the states within 0.1 eV of the edge, that vertical distance falls to about 0.38 eV.", "The gap of these bands, 0.86 eV, is well under HSE06's, 1.66, so their edges may be other states than the real ones, or have other shapes.", "The magnetic cell is twice as large as the crystal's primitive cell. That folds the bands, so the next band can be the same one, brought from another wavevector."], "on_the_method": {"known_error": "We have no test on magnets or on bands as narrow as its electrons' and holes', whose masses depend strongly on the functional, and whose real carriers often hop as small polarons."}}, "run_times": {"this_property": ["r²SCAN+rVV10 single point with band energies, 6 runs (16 atoms, 100 k-points, spin-polarised): from 45 s (bands at 1 k-point) to 1.8 min (bands at 231 k-points) on 16 vCPUs (Intel Xeon), summing to 9.0 min.", "BoltzTraP2, band interpolation and Boltzmann transport (16 atoms, 14 bands, 492 irreducible k-points): 7 s on 4 vCPUs (Intel Xeon).", "Together these used 2.4 vCPU-hours."]}}